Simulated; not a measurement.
{"formula": "Sr2HoNbO6", "space_group": "P2_1/c", "property": "electric field gradients and quadrupole couplings", "method": {"name": "r²SCAN", "program": "our DFT code", "known_error": "In our tests on 74 crystals, 83 quadrupole couplings of various elements lay typically 10% from the measured ones, and within 25% four times in five, though small ones can be far off."}, "notes": ["The gradients are for atoms at rest. Vzz is the tensor's principal value of largest size. A coupling is the size of eQVzz/h, for the isotope's tabulated quadrupole moment Q (Stone, IAEA, INDC(NDS)-0833, 2021). A site's number counts its element's sites in the structure's order.", "Any hyperfine field from the 4f moments of Ho is left out.", "The remaining notes are on the crystal's structure and ground state.", "Ho is calculated as trivalent, with its 4f electrons held in the core, so their moment and levels are left out. Its PAW file is pslibrary's, regenerated with an added f projector that was set by agreement with VASP.", "The gap in r²SCAN is usually too narrow, but the 4f levels that are left out, above all Pr's and Tb's, can really lie inside a wide gap, and make the real one narrower still."], "caution": "Some of these results are doubtful; see the notes after them.", "values": {"sites": {"Sr": {"Vzz_1e21_V_per_m2": -4.62, "asymmetry": 0.3, "isotope": "87Sr", "quadrupole_coupling_size_MHz": 34.1, "highest_NQR_line_MHz": 5.64}, "Ho": {"Vzz_1e21_V_per_m2": null}, "Nb": {"Vzz_1e21_V_per_m2": 1.3, "asymmetry": 0.72, "Vzz_axis": "at 66° to its shortest bond (to O)", "isotope": "93Nb", "quadrupole_coupling_size_MHz": 10.1, "highest_NQR_line_MHz": 1.6}, "O1": {"Vzz_1e21_V_per_m2": -0.73, "asymmetry": 0.94, "isotope": "17O", "quadrupole_coupling_size_MHz": 0.451, "highest_NQR_line_MHz": 0.121}, "O2": {"Vzz_1e21_V_per_m2": 1.15, "asymmetry": 0.63, "isotope": "17O", "quadrupole_coupling_size_MHz": 0.712, "highest_NQR_line_MHz": 0.2}, "O3": {"Vzz_1e21_V_per_m2": 1.11, "asymmetry": 0.62, "isotope": "17O", "quadrupole_coupling_size_MHz": 0.686, "highest_NQR_line_MHz": 0.193}}}, "structure": {"cell": {"a": 5.797, "b": 5.87, "c": 10.049, "beta": 125.04}, "sites": [["Sr", "4e", 0.2579, 0.0362, 0.7497], ["Ho", "2a", 0, 0, 0], ["Nb", "2d", 0.5, 0, 0.5], ["O", "4e", 0.1848, 0.0229, 0.2646], ["O", "4e", 0.2668, 0.6984, 0.0406], ["O", "4e", 0.3479, 0.2253, 0.0439]], "relaxed_in": "r²SCAN", "starting_structure": "a calculated one from the Open Quantum Materials Database"}, "ground_state": {"method": "r²SCAN", "program": "our DFT code", "energy_above_hull_meV_per_atom": 0, "magnetic_order_without_4f_moments": "none"}, "notes_on_the_results": {"notes": ["In 10²¹ V/m², Vzz comes out as +2.98 (asymmetry 0.16) at Ho. That isn't given as a value, since the 4f electrons are frozen as a round shell, which leaves out their own gradient.", "By Löwdin's projections, Nb's d orbitals hold 3.03 electrons, and dxy + dx²−y² − (dxz + dyz)/2 − dz² is +0.01, with z along the axis of Vzz. These counts move charge from anions to cations, so they compare only between sites with like neighbours, and to about 0.03 electron. A positive imbalance makes Vzz more positive, but uneven p orbitals, which aren't counted, often outweigh it.", "Where the asymmetry is near 1, Vzz's sign and axis say little."]}, "run_times": {"this_property": ["Our DFT code, r²SCAN single point with electric field gradients (20 atoms, 150 k-points): 11 s on 16 vCPUs (AMD EPYC).", "Our DFT code, r²SCAN single point (20 atoms, 150 k-points): 13 s on 16 vCPUs (AMD EPYC).", "Together these used 6.4 vCPU-minutes."]}}